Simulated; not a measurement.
{"formula": "LiTi2O4", "space_group": "Fd-3m", "property": "the optical frequencies, with the atoms that move in each", "method": {"name": "lattice dynamics at Γ, starting from the crystal as relaxed in r²SCAN+D3", "program": "our DFT code", "run_in": "r²SCAN+D3", "as_run": ["Our DFT code calculated the vibrations at Γ from displacements in r²SCAN+D3, for the relaxed crystal, in its magnetic order."], "in_general": "The harmonic frequencies at the zone centre of the primitive cell are calculated in the ground state's own method and magnetic order, for a metal or an insulator. They leave out the longitudinal shift, anharmonicity and the rest of the zone, so they can't show that a crystal is stable. Against 15 or more crystals' measurements, r²SCAN's and HSE06's highest frequency was typically 2 or 3% off, more if soft. Our DFT code gives the force constants, or VASP the forces on displaced atoms, from which our own scripts take them. The scripts impose the crystal's symmetry and the acoustic sum rule, and find the modes.", "caveats": ["The ground state's runs didn't search the filling of the open d or f shell, so a state of lower energy, perhaps with a gap, may have been missed."]}, "notes": ["Our DFT code calculated the vibrations at Γ from displacements in r²SCAN+D3, for the relaxed crystal, in its magnetic order."], "values": {"lowest_optical_vibration_at_Γ_in_cm⁻¹": 119, "highest_vibration_at_Γ_without_the_longitudinal_shift_in_cm⁻¹": 645}, "structure": {"origin_choice": 2, "cell": {"a": 8.351}, "sites": [["Li", "8a", 0.125, 0.125, 0.125], ["Ti", "16d", 0.5, 0.5, 0.5], ["O", "32e", 0.262, 0.262, 0.262]], "relaxed_in": "r²SCAN+D3", "starting_structure": "a measured one from the Crystallography Open Database"}, "notes_on_the_results": {"notes": ["Optical vibrations at Γ in cm⁻¹, each with the element that has the largest share of its kinetic energy: 119 (×3, 89% Ti), 210 (×2, 100% Ti), 287 (×3, 63% Ti), 373 (×3, 83% Li), 380 (×3, 89% O), 393 (×3, 47% Li), 395 (×2, 100% O), 411 (×3, 100% O), 428 (×3, 55% O), 478 (×2, 100% O), 479 (×3, 83% O), 511 (80% Ti), 525 (×3, 100% O), 579 (×3, 59% O), 607 (80% O), 645 (100% O).", "Each element's frequency in cm⁻¹, if one of its atoms moved in every primitive cell, all in step, with the other atoms held, as a root mean square over sites and directions: Li 383, Ti 319 and O 456. The root mean square of all the frequencies at Γ, with the three acoustic ones as zero, is 411 cm⁻¹."]}, "run_times": {"this_calculation": ["Our DFT code, r²SCAN+D3 finite-difference Γ-point phonons with their ground state (14 atoms, 9×9×9 k-mesh, spin-polarised): 2.6 min on 16 vCPUs (AMD EPYC)."]}}